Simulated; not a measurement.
{"formula": "MgAl2S4", "space_group": "Pnma", "property": "point defect", "of": {"defect": "interstitial Al"}, "method": {"name": "r²SCAN supercell at one k-point, searched from several starting structures in PBEsol, corrected for its size, and set against HSE06's band edges", "program": "VASP 6.6.1, with our DFT code for the band edges and the permittivity, and pydefect 0.10.1 for the correction", "known_error": "This sort of defect wasn't checked systematically, but donors' levels deeper than 0.1 eV were 0.4 eV from measured ones on average, and anion vacancies' 0.6 eV; formation energies were 0.5 eV off for Schottky and Frenkel pairs, nearly all in halides, and a like calculation of neutral oxygen vacancies was 0.8 eV off."}, "notes": ["Charges from +3 to +1 were calculated, in a supercell of 112 atoms whose images lie 13.9 Å apart. There, at one mean-value k-point, away from Γ, VASP relaxed eight defect structures with PBEsol, and then, with r²SCAN, the best at each charge that the defect held. A relaxation stops, often at its first step in the second functional, once it is predicted to gain under 4 meV more in the first or 8 meV in the second, and that gain is counted. One that runs out of steps may have up to 50 meV left. The size correction (after Kumagai and Oba) uses a static permittivity of 9.3 to 10.1 by axis.", "The remaining notes are on the crystal's structure and ground state.", "The gap in r²SCAN is typically 20 to 30% too narrow, by our tests."], "caution": "Some of these results are doubtful; see the notes after them.", "structure": {"cell": {"a": 12.549, "b": 7.234, "c": 5.925}, "sites": [["Mg", "4c", 0.2347, 0.25, 0.4979], ["Al", "4a", 0, 0, 0], ["Al", "4c", 0.4149, 0.25, 0.91], ["S", "4c", 0.0739, 0.25, 0.7711], ["S", "4c", 0.4158, 0.25, 0.2868], ["S", "8d", 0.158, 0.5048, 0.2396]], "relaxed_in": "r²SCAN", "starting_structure": "a measured one from the Crystallography Open Database"}, "values": {"host_band_gap_eV": 4.06, "stable_charges": [3, 1], "further_charges_may_be_stable": true, "transition_levels": [{"charges": "+3/+1", "above_valence_band_eV": 2.3, "below_conduction_band_eV": 1.76}], "formation_energy_with_fermi_level_at_valence_band_top_eV": {"+3": -4.13, "+2": -1.76, "+1": 0.48}, "formation_energy_with_fermi_level_in_mid_gap_eV": 1.97, "growth_for_these_energies": {"favours_the_defect": "most", "chemical_potentials_from_elements_at_0_K_eV": {"Al": 0.0}, "in_equilibrium_with": ["elemental Al"]}, "opposite_growth": {"chemical_potentials_from_elements_at_0_K_eV": {"Al": -3.23}, "in_equilibrium_with": ["elemental S", "solid MgS from the Materials Project"], "adds_to_formation_energy_eV": 3.23}, "capture_of_a_carrier": {"charge_before": 1, "captures": "hole", "zero_phonon_line_eV": 2.24, "relaxation_energy_eV": 0.62, "mean_phonon_energy_meV": 47, "huang_rhys_factor": 13.2, "classical_barrier_to_nonradiative_capture_eV": 1.07, "emission_peak_if_radiative_eV": 1.63, "emission_width_at_300_K_eV": 0.47}}, "ground_state": {"method": "r²SCAN", "program": "our DFT code", "energy_above_hull_meV_per_atom": 0, "magnetic_order": "none"}, "notes_on_the_results": {"notes": ["Aligned by the mean electrostatic potential, HSE06's valence-band top lies 0.44 eV below r²SCAN's, and its conduction-band bottom 0.08 eV above r²SCAN's, whose gap is 3.53 eV with the supercell's settings. Unless it is said below, a deep level stays put while those edges move, so its depth changes by that edge's shift.", "The level (+3/+1) takes more than one electron at once, but there the charge +2 lies 0.06 eV higher, so near that a negative U isn't shown. It isn't known whether the defect can turn negative.", "At a charge of +3, it has 5 S at 2.36 to 2.41 Å and 1 Al at 2.70 Å. At a charge of +1, it has 3 S at 2.35 Å and 1 Al at 2.53 Å.", "At a charge of +1 the defect can capture a hole from the valence-band top, which frees 2.24 eV. The atoms then move, by 4.4 amu^½ Å in mass-weighted distance, and give 0.62 eV to phonons, so the emission peaks at 1.63 eV. Of that relaxation, 0.19 eV is the correction for the cell's size, mostly for the ions' polarisation beyond it. The motion and its forces are only those within the cell. By the forces that set off that motion, the phonons' mean energy is 47 meV, and so the Huang–Rhys factor is 13. That makes the band 0.40 eV wide at half its height in the cold, and 0.47 eV at 300 K. The two states' parabolas cross 1.1 eV up, which is the classical barrier to capture without light. Any error in HSE06's gap passes into these energies. This capture is at the level (+2/+1), 2.24 eV above the valence-band top and 1.82 eV below the conduction-band bottom. That isn't among the levels above, since the state at a charge of +2 misses being stable by 0.06 eV where it comes nearest. In that state, with one unpaired electron and 47% of the atoms' spin on one Al, it has 5 S at 2.35 to 2.58 Å and 1 Al at 2.67 Å. Stiff modes rule the phonons' mean energy, so the Huang–Rhys factor is a lower bound. The hole is taken from its band's edge, though by this method it first traps itself in this crystal, by 0.26 eV, which would lower the zero-phonon line by as much. In our tests in GaN, this method's emission peaks were 0.15 to 0.9 eV too low.", "These further numbers aren't settled. With a calculated band mass of 0.65 free-electron masses, a hydrogen-like model would bind the electron at a charge of 0 by roughly 0.091 eV.", "No charge more negative than +1 was calculated. The defect may rearrange again to take more carriers, so which of those are stable isn't known.", "These numbers aren't settled, and are only for information. With the Fermi level at the valence-band top, the formation energy came out at 4.45 eV or less at a charge of 0. A bound isn't a run's energy, but that of the next charge with a weakly bound carrier added.", "With the Fermi level less than 1.38 eV above the valence-band top its energy is below zero, so it would form until it had pushed the Fermi level back.", "The size correction reaches 1.5 eV, so the energy at a charge of +3 is less sure. Each charge's spin was chosen at a k-point that splits degenerate levels, and in PBEsol unless another came close there, so a higher one may be the true one. Only its likeliest places were calculated, so a lower one may have been missed. Only the nearest neighbours are listed, so longer bonds may be left out. HSE06 often makes so wide a gap too narrow, by a few tenths of an eV or, in the widest, by over 2 eV, so levels may lie further from one edge or both than is given, and one just inside the true gap may be missed. The edges' error also passes into the formation energies of charged states, and of those with a shallow or localised carrier.", "The remaining notes are on the crystal's structure and ground state.", "Only estimates put some other structures of this formula higher, so one may still be lower. They rest on stored DFT results in ABINIT's r²SCAN, shifted by a fit to the scale of our DFT code's r²SCAN. Only the shift depends on structures that a learned potential relaxed."]}, "run_times": {"this_property": ["Our DFT code, r²SCAN single point (28 atoms, 16 k-points): 13 s on 4 vCPUs (AMD EPYC).", "Our DFT code, HSE06 single point with band energies (28 atoms, 18 k-points, bands at 4 k-points): 3.2 min on 16 vCPUs (AMD EPYC).", "Our DFT code, r²SCAN single point with band energies (28 atoms, 40 k-points, bands at 4 k-points): 18 s on 4 vCPUs (AMD EPYC).", "Our DFT code, r²SCAN DFPT Γ-point phonons, permittivity and Born charges with their ground state (28 atoms, 16 k-points, further k-points of its own for the field's response): 67 s on 16 vCPUs (AMD EPYC).", "pydefect, finite-size charge corrections, 13 runs: 2 to 4 s each on 4 vCPUs, summing to 36 s.", "Its runs, timed or not, include those on the perfect crystal, and any on an element, but not those behind its hull of competing phases."]}}